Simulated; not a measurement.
{"formula": "Rb2CeAg2Se4", "space_group": "C2/m", "property": "band gap under pressure", "method": {"name": "r²SCAN+rVV10, from cells of slightly less and more volume with the shape and atoms relaxed, at 0 K", "program": "dft", "known_error": "In our tests of r²SCAN on nine mostly stiff crystals without moments, the gap's dE/d ln V was on average 1.0 eV from the measured one and its dE/dP 7 meV per GPa, though a soft crystal's error per GPa can be many times that."}, "notes": ["The remaining notes are on the crystal's structure and ground state.", "r²SCAN leaves the 4f electron of trivalent Ce at the Fermi level, which can make an insulator a metal. A partly filled 4f shell has several states in r²SCAN, and a calculation can end in one that is up to 0.1 eV per atom above the lowest.", "r²SCAN+rVV10 puts Cu's and Ag's filled d levels too high, so such a compound's gap is typically 0.6 to 1.1 eV too narrow, and can close."], "caution": "Some of these results are doubtful; see the notes after them.", "values": {"gap_slope_with_pressure_meV_per_GPa": 18.0, "gap_slope_with_log_volume_eV": -0.63, "least_direct_gap_slope_with_log_volume_eV": -0.64, "hydrostatic_bulk_modulus_GPa": 35.2}, "structure": {"cell": {"a": 15.452, "b": 4.273, "c": 8.092, "beta": 109.59}, "sites": [["Rb", "4i", 0.1346, 0, 0.57], ["Ag", "4i", 0.3183, 0, 0.0155], ["Ce", "2a", 0, 0, 0], ["Se", "4i", 0.1936, 0, 0.1926], ["Se", "4i", 0.4885, 0, 0.2352]], "relaxed_in": "r²SCAN+rVV10", "starting_structure": "a calculated one from the Alexandria database"}, "ground_state": {"method": "r²SCAN+rVV10", "program": "dft", "energy_above_hull_meV_per_atom": 0, "band_gap_eV": 0.4, "magnetic_order": "none"}, "notes_on_the_results": {"notes": ["With 2% less and more volume (steps of 0.02 in ln V), and the shape and atoms relaxed, the pressure changes by +0.74 and −0.67 GPa, which is a bulk modulus of 35.2 GPa. Each 1% of volume changes a by 0.29%, b by 0.29% and c by 0.41%, and the angles too.", "The r²SCAN+rVV10 gap changes by +13 meV when squeezed and by −13 meV when stretched, so dE/d ln V is −0.63 eV and dE/dP is 18.0 meV per GPa.", "The least direct gap changes by +13 meV when squeezed and by −13 meV when stretched, so its dE/d ln V is −0.64 eV and its dE/dP is 18.2 meV per GPa.", "A slope of under 1 eV in the volume is within the method's error, so even its sign is unsure.", "The remaining notes are on the crystal's structure and ground state.", "Its Ce comes out tetravalent, with no moment, which is doubtful in a compound without N, O, F or Cl: in our tests Ce was trivalent in all 30 such compounds that had a gap and a measured structure, though most of their formulas ask for that. So the real crystal, if it exists, may have moments on Ce, and then a narrower gap or none, whatever the method's usual error."]}, "run_times": {"this_property": ["r²SCAN+rVV10 relaxation in a fixed cell, 7 runs (9 atoms, 160 k-points): from 6 s (2 steps) to 17 s (3 steps) on 16 vCPUs, summing to 75 s.", "r²SCAN+rVV10 single point with band energies, 3 runs (9 atoms, 96 k-points, bands at 45 k-points): 4 to 9 s each on 16 vCPUs, summing to 17 s.", "Together these used 25 vCPU-minutes."]}}